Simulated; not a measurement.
{"formula": "RbICl6", "space_group": "C2/c", "property": "spin–orbit splittings at the band edges", "method": {"name": "r²SCAN with spin–orbit coupling", "program": "dft", "known_error": "In our tests on 11 semiconductors with no atom heavier than tellurium, r²SCAN's split-off energies were typically 5% under the measured ones (in Carrier and Wei, arXiv:cond-mat/0403409), while its gaps are usually too narrow, and its spin splittings have had only one test against measurement (Sakano et al., arXiv:1205.3005)."}, "notes": ["The bands, and so the gap, were made self-consistent with spin–orbit coupling, with no atom moved.", "The crystal has an inversion, which with time reversal keeps every level twofold, so no band's spins are split.", "Coordinates of k are in the reciprocal axes of the conventional cell.", "The remaining notes are on the crystal's structure and ground state.", "The gap of a halide in r²SCAN+rVV10 is typically 25 to 35% too narrow, by our tests.", "With spin–orbit coupling a gap in r²SCAN+rVV10 is usually too narrow, so it needn't be nearer the real one than the gap without."], "caution": "The crystal's structure or ground state is in some doubt; see the notes after the results.", "structure": {"cell": {"a": 12.099, "b": 6.262, "c": 12.121, "beta": 100.91}, "sites": [["Rb", "4e", 0, 0.0928, 0.25], ["I", "4c", 0.25, 0.25, 0], ["Cl", "8f", 0.0717, 0.3985, 0.8877], ["Cl", "8f", 0.1433, 0.075, 0.5348], ["Cl", "8f", 0.2096, 0.4169, 0.175]], "relaxed_in": "r²SCAN+rVV10", "starting_structure": "a guess, made by putting other elements into another crystal's structure, and relaxing or resizing it with learned potentials"}, "values": {"r²SCAN_gap_without_the_coupling_eV": 2.39, "r²SCAN_gap_with_the_coupling_eV": 2.1, "valence_top_at": "zone-boundary point k = (1, 0, 0)", "conduction_bottom_at": "Γ", "valence_spin_splitting_meV": 0, "valence_spin_splitting_coefficient_α_eV_Å": 0, "conduction_spin_splitting_meV": 0, "conduction_spin_splitting_coefficient_α_eV_Å": 0}, "ground_state": {"method": "r²SCAN+rVV10", "program": "dft", "energy_above_hull_meV_per_atom": 0, "magnetic_order": "none"}, "notes_on_the_results": {"notes": ["Without the coupling, neither edge is a threefold level that lies clear of the other bands, so no split-off energy is given.", "The remaining notes are on the crystal's structure and ground state.", "Learned potentials relaxed some other structures of this formula and put them higher, and DFT didn't calculate them, so one may still be lower."]}, "run_times": {"this_property": ["r²SCAN single point (16 atoms, 24 k-points): 18 s on 4 vCPUs (Intel Xeon).", "r²SCAN single point (16 atoms, 80 k-points): 17 s on 16 vCPUs (Intel Xeon).", "r²SCAN single point with band energies (16 atoms, 24 k-points, bands at 64 k-points): 19 s on 16 vCPUs (Intel Xeon).", "r²SCAN single point with band energies (16 atoms, 24 k-points, bands at 18 k-points): 26 s on 4 vCPUs (Intel Xeon).", "r²SCAN+SOC single point with band energies (16 atoms, 24 k-points, with a search for the band edges over many further k-points): 33 s on 16 vCPUs (Intel Xeon).", "Together these used 21 vCPU-minutes."]}}